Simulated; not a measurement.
{"formula": "Na4MoO5", "space_group": "P-1", "property": "refractive index and optical absorption", "method": {"name": "r²SCAN by independent particles, moved to HSE06's gap, without excitons, local fields, phonons or spin–orbit coupling", "program": "dft", "known_error": "In our tests on 54 crystals with direct gaps over 1.2 eV, it missed the refractive index measured below the gap by 3% on average, while Abbe numbers were about a quarter too high, and absorption near the edge was often only half the measured."}, "notes": ["The onsets share the error of HSE06's gap. In our tests on 35 oxides of early transition metals to which it gave over 4 eV, HSE06's gap was always wider than the measured one, mostly an edge of absorption, by 1.0 eV on average.", "Coordinates of k are in the reciprocal axes of the conventional cell.", "The remaining notes are on the crystal's structure and ground state.", "In a wide-gap oxide of Ti, V, Nb, Ta, Mo or W, the gap in r²SCAN is typically 0 to 15% below the measured edge of absorption, by our tests."], "structure": {"cell": {"a": 5.617, "b": 9.912, "c": 9.935, "alpha": 113.28, "beta": 96.46, "gamma": 96.24}, "sites": [["Na", "1a", 0, 0, 0], ["Na", "1h", 0.5, 0.5, 0.5], ["Na", "2i", -0.0023, 0.6017, 0.4012], ["Na", "2i", 0.0153, 0.805, 0.1949], ["Na", "2i", 0.2188, 0.5484, 0.9339], ["Na", "2i", 0.2428, 0.946, 0.5375], ["Na", "2i", 0.2635, 0.3558, 0.1576], ["Na", "2i", 0.2817, 0.1521, 0.3589], ["Na", "2i", 0.4916, 0.8967, 0.0895], ["Mo", "2i", 0.2158, 0.785, 0.7523], ["Mo", "2i", 0.4796, 0.2998, 0.7377], ["O", "2i", 0.0608, 0.3555, 0.3499], ["O", "2i", 0.1168, 0.9589, 0.7729], ["O", "2i", 0.1379, 0.7716, 0.9303], ["O", "2i", 0.1933, 0.602, 0.1909], ["O", "2i", 0.1969, 0.1899, 0.5969], ["O", "2i", 0.3355, 0.729, 0.574], ["O", "2i", 0.3771, 0.3222, 0.9094], ["O", "2i", 0.3996, 0.883, 0.3179], ["O", "2i", 0.4048, 0.4672, 0.7119], ["O", "2i", 0.4568, 0.1513, 0.1495]], "relaxed_in": "r²SCAN", "starting_structure": "a measured one from the Crystallography Open Database"}, "values": {"refractive_index_at_long_wavelengths": 1.88, "electronic_permittivity": 3.54, "refractive_index_at_589_nm": 1.94, "refractive_index_at_589_nm_by_polarisation": {"at 15° from b": 1.9, "at 29° from c": 1.9, "at 39° from a": 2.01}, "birefringence_at_long_wavelengths": 0.092, "birefringence_at_589_nm": 0.107, "abbe_number": 23, "onset_of_direct_absorption_at_1_per_μm_eV": 4.48, "onset_above_band_gap_eV": 0.09, "onset_of_direct_absorption_at_10_per_μm_eV": 5.04, "direct_absorption_at_589_nm_per_μm": 0, "efficiency_of_an_ideal_solar_cell_0.5_μm_thick_by_direct_absorption_percent": 0.0}, "ground_state": {"method": "r²SCAN", "program": "dft", "energy_above_hull_meV_per_atom": 0, "magnetic_order": "none"}, "notes_on_the_results": {"notes": ["Every transition is moved up by 1.12 eV, which makes the least direct gap 4.41 eV, as in HSE06. That is also its band gap, to within 0.02 eV.", "The transition across r²SCAN's least direct gap, at a point near k = (−0.47, 0.13, 0.15), is forbidden or nearly so: its Kane energy 2|p|²/m is under 0.01 eV. The first transition at that point whose mean Kane energy is 1 eV or more lies 0.90 eV higher.", "The polarisations' onsets lie close together: their spread, from where one reaches 1 per μm to where all do, is 0.06 eV.", "Up to 11 eV, the mean ε₂, smoothed by 0.1 eV, has peaks of 6.4 at 5.8 eV, 4.2 at 6.8 eV, 4.0 at 9.2 eV and 2.9 at 10.6 eV."]}, "run_times": {"this_property": ["HSE06 single point with band energies (40 atoms, 12 k-points, bands at 9 k-points): 76 s on 16 vCPUs (AMD EPYC).", "r²SCAN single point with independent-particle optics (40 atoms, 40 k-points, 20-point k-mesh for the optics, 291 bands, k·p interpolation between the k-points): 40 s on 16 vCPUs (AMD EPYC).", "r²SCAN single point with independent-particle optics (40 atoms, 40 k-points, 1 k-point for the optics, 80 empty bands): 34 s on 16 vCPUs (AMD EPYC).", "Together these used 40 vCPU-minutes."]}}